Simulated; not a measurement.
{"formula": "Mn2VSe6", "space_group": "C2/m", "property": "band gap", "method": {"name": "HSE06, without phonons or spin–orbit coupling", "program": "dft", "known_error": "In our tests HSE06 left no gap in two magnets that are measured to have one of about 1 eV or more."}, "notes": ["The calculation keeps the crystal's symmetry, so it could miss a gap that needs orbitals or charges to order, or atoms to pair.", "The remaining notes are on the crystal's structure and ground state.", "Without a U, r²SCAN+rVV10 can turn an insulating sulfide or selenide with moments into a metal, as r²SCAN did GaV₄S₈ in our tests, though most such metals had no gap in HSE06 either.", "r²SCAN+rVV10 can give a metal moments that are too large, or that the real one lacks, and can choose the wrong order."], "values": {"band_gap_eV": 0.0}, "structure": {"cell": {"a": 15.68, "b": 3.463, "c": 7.365, "beta": 105.65}, "sites": [["Mn", "4i", 0.3333, 0, 0.6673], ["V", "2a", 0, 0, 0], ["Se", "4i", 0.167, 0, 0.094], ["Se", "4i", 0.1689, 0, 0.5731], ["Se", "4i", 0.4974, 0, 0.752]], "relaxed_in": "r²SCAN+rVV10", "starting_structure": "a calculated one from the Alexandria database"}, "ground_state": {"method": "r²SCAN+rVV10", "program": "dft", "energy_above_hull_meV_per_atom": 17, "band_gap_eV": 0.0, "magnetic_order": "ferromagnetic"}, "notes_on_the_results": {"notes": ["Neither spin has a gap at the Fermi level in HSE06."]}, "run_times": {"this_property": ["HSE06 single point with band energies, unfinished (9 atoms, 96 k-points, bands at 9 k-points, spin-polarised): 5.0 h on 16 vCPUs (AMD EPYC).", "PBEsol+U single point, 6 runs (9 atoms, 15 k-points, spin-polarised): 7 to 10 s each on 4 vCPUs (AMD EPYC), summing to 54 s.", "PBEsol+U search for the lowest filling of the orbitals (9 atoms, 15 k-points, spin-polarised, light settings): 99 s on 4 vCPUs (AMD EPYC).", "HSE06 single point with band energies (9 atoms, 96 k-points, bands at 9 k-points, spin-polarised): 4.8 h on 16 vCPUs (AMD EPYC).", "Together these used 157 vCPU-hours."]}}